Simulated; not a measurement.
{"formula": "RuC4O4", "space_group": "Ibam", "property": "point defect", "of": {"defect": "S on O's site", "site": ["O", "8j", 0.1923, 0.1998, 0]}, "method": {"name": "r²SCAN+rVV10 supercell at one k-point, searched from several starting structures in PBEsol, corrected for its size, and set against HSE06's band edges", "program": "VASP 6.6.1, with our DFT code for the band edges and the permittivity, and pydefect 0.10.1 for the correction"}, "notes": ["Charges from +2 to −2 were calculated, in a supercell of 90 atoms whose images lie 11.6 Å apart. There, at one mean-value k-point, away from Γ, VASP relaxed 16 defect structures with PBEsol, and then, with r²SCAN+rVV10, the best at each charge that the defect held. A relaxation stops, often at its first step in the second functional, once it is predicted to gain under 4 meV more in the first or 8 meV in the second, and that gain is counted. One that runs out of steps may have up to 50 meV left. The size correction (after Kumagai and Oba) uses a static permittivity of 3.4 to 11.5 by axis. Of two sites it is on the one that is lowest at a charge of 0, by 0.09 eV in PBEsol. Its other charges were started only there, and on another site its levels may differ.", "An electron that might trap itself beside it wasn't sought. Only the nearest neighbours are listed, so longer bonds may be left out.", "The remaining notes are on the crystal's structure and ground state.", "The gap in r²SCAN+rVV10 is typically 20 to 30% too narrow, by our tests."], "caution": "Some of these results are doubtful; see the notes after them.", "structure": {"cell": {"a": 6.768, "b": 13.975, "c": 5.726}, "sites": [["Ru", "4c", 0, 0, 0], ["C", "8j", 0.1211, 0.1257, 0], ["C", "8j", 0.2578, 0.9403, 0], ["O", "8j", 0.0904, 0.4045, 0], ["O", "8j", 0.1923, 0.1998, 0]], "relaxed_in": "r²SCAN+rVV10", "starting_structure": "a calculated one from the Materials Project"}, "values": {"stable_charges": null, "transition_levels": null, "formation_energy_with_fermi_level_at_valence_band_top_eV": null, "formation_energy_with_fermi_level_in_mid_gap_eV": null}, "ground_state": {"method": "r²SCAN+rVV10", "program": "our DFT code", "energy_above_hull_meV_per_atom": 230, "magnetic_order": "none"}, "notes_on_the_results": {"notes": ["The band edges are HSE06's, by our DFT code, 3.1 eV apart. Aligned by the mean electrostatic potential, HSE06's valence-band top lies 0.13 eV below r²SCAN+rVV10's, and its conduction-band bottom 0.53 eV above r²SCAN+rVV10's, whose gap is 2.45 eV with the supercell's settings. Unless it is said below, a deep level stays put while those edges move, so its depth changes by that edge's shift.", "The defect's levels aren't settled, since the search for a trapped hole found only one that has at most a quarter of its orbital on any one atom, and whose depth this method can't give.", "What follows is what came out all the same, and none of it is settled. As the Fermi level rises through the gap, the defect's charge goes from 0 to −1. (0/−1) lies 2.47 eV above the valence-band top and 0.64 eV below the conduction-band bottom.", "At a charge of 0, it has 1 C at 1.54 Å, where O had 1 C at 1.14 Å. At a charge of −1, with one unpaired electron and 44% of the atoms' spin on one C, it has 1 C at 1.56 Å, where O had 1 C at 1.14 Å, and lies 0.4 Å off the site.", "Formation energy, not settled: 2.22 eV with the Fermi level in mid-gap (2.22 eV at the valence-band top and 1.58 eV at the conduction-band bottom), under the conditions of growth that favour the defect most, with chemical potentials, counted from the elements at 0 K, of −1.11 eV for S and −2.08 eV for O, in equilibrium with elemental C, elemental Ru, solid CO₂ from the Materials Project and solid RuS₂ from the Materials Project. These energies put the crystal 230 meV per atom above its competing phases of other formulas, so it is taken as level with them, which narrows the chemical potentials' range or fixes them.", "At a charge of −1 the defect can capture a hole from the valence-band top, which frees 2.47 eV. Its luminescence isn't settled, since its levels aren't, so these numbers are only for information. The atoms then move, by 2.6 amu^½ Å in mass-weighted distance, and give 0.36 eV to phonons, so the emission peaks at 2.11 eV. Of that relaxation, 0.14 eV is the correction for the cell's size, mostly for the ions' polarisation beyond it. The motion and its forces are only those within the cell. By the forces that set off that motion, the phonons' mean energy is 78 meV, and so the Huang–Rhys factor is 4.7. That makes the band 0.40 eV wide at half its height in the cold, and 0.42 eV at 300 K. The two states' parabolas cross 3.0 eV up, which is the classical barrier to capture without light. Any error in HSE06's gap passes into these energies.", "These further numbers aren't settled. At a charge of +1 the search for a trapped hole found one that is bound by 0.20 eV, but only 13% of it lies on its leading atom. The distortion that traps the hole costs 0.34 eV, so that its light would peak at 2.57 eV."], "on_the_method": {"known_error": "This sort of defect wasn't checked systematically, but donors' levels deeper than 0.1 eV were 0.4 eV from measured ones on average, and anion vacancies' 0.6 eV; formation energies were 0.5 eV off for Schottky and Frenkel pairs, nearly all in halides, and a like calculation of neutral oxygen vacancies was 0.8 eV off."}}, "run_times": {"this_property": ["Our DFT code, r²SCAN single point, 2 runs (18 atoms): 6 s (32 k-points) and 21 s (147 k-points) on 4 vCPUs.", "Our DFT code, r²SCAN single point with band energies (18 atoms, 32 k-points, bands at 62 k-points): 7 s on 16 vCPUs (AMD EPYC).", "Our DFT code, r²SCAN single point with band energies (18 atoms, 32 k-points, bands at 15 k-points): 20 s on 4 vCPUs (Intel Xeon).", "Our DFT code, HSE06 single point with band energies (18 atoms, 32 k-points, bands at 1 k-point): 43 s on 16 vCPUs (AMD EPYC).", "Our DFT code, r²SCAN single point with band energies (18 atoms, 75 k-points, bands at 4 k-points): 10 s on 4 vCPUs (Intel Xeon 6975P-C).", "Our DFT code, r²SCAN DFPT Γ-point phonons, permittivity and Born charges with their ground state (18 atoms, 72 k-points, further k-points of its own for the field's response): 41 s on 16 vCPUs (AMD EPYC).", "pydefect, finite-size charge corrections, 33 runs: 2 to 8 s each on 4 vCPUs, summing to 1.8 min.", "Its runs, timed or not, include those on the perfect crystal, and any on an element, but not those behind its hull of competing phases."]}}